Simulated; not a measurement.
{"formula": "Rb3ScNp2O9", "space_group": "P-3m1", "property": "magnetic ground state among collinear orders", "method": {"name": "r²SCAN", "program": "dft", "known_error": "On compounds of Ce, Yb and the actinides in our tests, it told rightly whether a magnet has a net moment or is an antiferromagnet in 29 of 41, and gave moments to 30 of 43 that have no magnetic order."}, "notes": ["The moments are spins alone, and a site's is that within a sphere whose radius is about 0.4 of its atom's shortest bond.", "A label such as O2 counts that element's sites, in the structure's order.", "The values with spin–orbit coupling rest on a further run, with no atom moved and the spins started along c. All the others leave it out. A small change in an actinide's spin doesn't show that the coupling matters little.", "A partly filled 5f shell has several states in r²SCAN, and a calculation can end in one that is up to 0.1 eV per atom above the lowest, with another gap and another ranking of the magnetic orders.", "The moments on neptunium are the spins alone, without the orbital moment, which opposes the spin and is usually as large or larger. The real moments on neptunium, and their order, may be quite different, or they may vanish.", "r²SCAN puts the filled 5f levels of neptunium too high and the empty ones too low, so the real gap may be much wider than r²SCAN's, as it was by 1.5 to 2 eV in our tests of three dioxides.", "With spin–orbit coupling a gap in r²SCAN is usually too narrow, so it needn't be nearer the real one than the gap without."], "caution": "Some of these results are doubtful; see the notes after them.", "values": {"magnetic_order": "antiferromagnetic", "kind_of_order_is_decided_in_this_method": true, "net_moment_μB_per_formula_unit": 0.0, "site_moments_μB": {"Np": [1.04, -1.04], "O2": [0.05, -0.05]}, "with_spin_orbit": {"sizes_of_spin_moments_μB": {"Np": 0.96}}, "without_it_on_the_same_k_points": {"sizes_of_spin_moments_μB": {"Np": 1.04}}, "list_of_orders": [{"order": "the ground state's order (spins opposed in all of the Np–Np pairs at 4.28 Å and all at 5.87 Å)", "energy_meV_per_magnetic_atom": -17.4}, {"order": "spins opposed in all of the Np–Np pairs at 4.28 Å and none at 5.87 Å", "energy_meV_per_magnetic_atom": -16.7}, {"order": "spins opposed in 2/3 of the Np–Np pairs at 4.28 Å and 1/3 at 5.87 Å", "energy_meV_per_magnetic_atom": -11.8}, {"order": "spins opposed in 2/3 of the Np–Np pairs at 4.28 Å and 2/3 at 5.87 Å", "energy_meV_per_magnetic_atom": -11.2}, {"order": "parallel spins", "energy_meV_per_magnetic_atom": 0}]}, "structure": {"cell": {"a": 5.958, "c": 7.305}, "sites": [["Rb", "1a", 0, 0, 0], ["Rb", "2d", "1/3", "2/3", 0.3366], ["Sc", "1b", 0, 0, 0.5], ["Np", "2d", "1/3", "2/3", 0.8256], ["O", "3e", 0.5, 0, 0], ["O", "6i", 0.1707, 0.8293, 0.6704]], "relaxed_in": "r²SCAN", "starting_structure": "a calculated one from the Alexandria database"}, "ground_state": {"method": "r²SCAN", "program": "dft", "energy_above_hull_meV_per_atom": 43}, "notes_on_the_results": {"notes": ["By their coarse meshes of k-points, the list's energies can be several meV off.", "Spins are opposed in all of the Np–Np pairs at 4.28 Å and in all at 5.87 Å. The spins form alternating (001) layers, 2.5 to 4.8 Å apart. The pairs that O bridges at over 140° are Np–O–Np at 4.28 Å (180°), all opposed.", "This is the lowest state found from nine collinear starts. The list's distances and energies, per Np, are from rougher runs with fewer k-points, on the structure relaxed from parallel spins. With the full k-points, and relaxed only where that promised a gain, this state lies 17.4 meV per Np below parallel spins. Relaxing this order promised next to no gain, so its structure is the one to which the parallel start relaxed. The list leaves out further states, from −6.3 up."]}}